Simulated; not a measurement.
{"formula": "ScCuGe", "space_group": "P-62m", "property": "plasma frequency and Fermi velocity", "method": {"name": "r²SCAN", "program": "The DFT code and BoltzTraP2 26.3.1", "known_error": "In our tests on 28 metals, its plasma frequencies missed the measured ones by 13% in the median and were mostly too high, most of all in the magnets Fe and FeSn, at 1.7 and 2.6 times the measured."}, "notes": ["BoltzTraP2 interpolated the bands from 126 irreducible k-points. The sums over the Fermi surface are at 300 K, without spin–orbit coupling. The plasma frequency is Drude's, unscreened. All electrons are taken to have one mean free path λ, which isn't calculated. Correlations that make electrons heavier are left out."], "values": {"plasma_frequency_eV": 1.84, "rms_fermi_velocity_1e5_m_per_s": 3.75, "resistivity_times_mean_free_path_1e-16_ohm_m2": 56.0, "lowest_plasma_frequency_eV": 1.47, "highest_plasma_frequency_eV": 2.42, "resistivity_times_mean_free_path_along_best_axis_1e-16_ohm_m2": 34.5, "resistivity_times_mean_free_path_along_worst_axis_1e-16_ohm_m2": 81.2}, "structure": {"cell": {"a": 6.498, "c": 3.962}, "sites": [["Sc", "3f", 0.4279, 0, 0], ["Cu", "3g", 0.7573, 0, 0.5], ["Ge", "1a", 0, 0, 0], ["Ge", "2d", "1/3", "2/3", 0.5]], "relaxed_in": "r²SCAN", "starting_structure": "a calculated one from the Materials Project"}, "ground_state": {"method": "r²SCAN", "program": "dft", "energy_above_hull_meV_per_atom": 0, "magnetic_order": "none"}, "notes_on_the_results": {"notes": ["The plasma frequency is 1.47 eV in the ab plane and 2.42 along c, with a root mean square of 1.84.", "The resistivity times λ is 81.2 × 10⁻¹⁶ Ω m² in the ab plane and 34.5 along c, with a harmonic mean of 56.0."]}, "run_times": {"this_property": ["r²SCAN single point with band energies, 2 runs (9 atoms, 360 k-points): 20 s (bands at 56 k-points) and 29 s (bands at 126 k-points) on 4 vCPUs (AMD EPYC).", "r²SCAN single point with band energies (9 atoms, 360 k-points, bands at 320 k-points): 43 s on 16 vCPUs (AMD EPYC).", "BoltzTraP2, band interpolation and Boltzmann transport, 2 runs (9 atoms, 5 bands): 3 s (56 irreducible k-points) and 3 s (126 irreducible k-points) on 4 vCPUs (Intel Xeon).", "Together these used 15 vCPU-minutes."]}}